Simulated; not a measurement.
{"formula": "Ca3Ni7Al2", "space_group": "R-3m", "property": "Bader charges", "method": {"name": "r²SCAN, with Bader's analysis of the density", "program": "our DFT code", "known_error": "In our tests on over 100 crystals, our DFT code's and VASP's mean charges of an element differed by 0.01 e in the median, and by about 0.3 e at most, in perchlorates, where our DFT code's match a calculation with all the electrons."}, "notes": ["Sites are numbered by element in the order of the structure's list, and are given only where an element's atoms differ by 0.05 e or more.", "A Bader charge is not an oxidation state: in a salt it's usually smaller, and in an alloy it also counts how the atoms share the space.", "Our own script averages the atoms' charges, and gives any maximum of the density on a bond between two like atoms of a non-metal or metalloid to those atoms.", "Electrons between the atoms, as in an electride, count as an atom's unless the density has a maximum there."], "structure": {"cell": {"a": 5.165, "c": 23.369}, "sites": [["Ca", "3a", 0, 0, 0], ["Ca", "6c", 0, 0, 0.1404], ["Ni", "3b", 0, 0, 0.5], ["Ni", "18h", 0.1625, 0.8375, 0.4142], ["Al", "6c", 0, 0, 0.3317]], "relaxed_in": "r²SCAN", "starting_structure": "a calculated one from the Alexandria database"}, "values": {"mean_charges_e": {"Ca": 1.29, "Ni": -1.0, "Al": 1.58}, "charges_of_unlike_sites_e": {"Ni1": -0.61, "Ni2": -1.07}, "mean_basin_volumes_Å3": {"Ca": 12.9, "Ni": 18.0, "Al": 7.8}}, "ground_state": {"method": "r²SCAN", "program": "our DFT code", "energy_above_hull_meV_per_atom": 20, "magnetic_order": "none"}, "run_times": {"this_property": ["Our DFT code, r²SCAN single point with Bader charges (12 atoms, 500 k-points): 43 s on 4 vCPUs (AMD EPYC)."]}}